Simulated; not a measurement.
{"reaction": "[Fe(CH₃N₅)(OH)(H₂O)₄]²⁺ + e⁻ ⇌ [Fe(CH₂N₅)(H₂O)₅]⁺", "what": "Reduction of Fe(III) with 1 × 5-aminotetrazolate, at a net charge of +2, to Fe(II), with no proton", "ligand": {"name": "5-aminotetrazolate", "as_a_neutral_molecule": "CH₃N₅", "SMILES_without_its_movable_protons,_and_with_its_donors_numbered": "Nc1[n-:1][n:2][n:3][n:4]1"}, "about": "An equilibrium in water at 25 °C and infinite dilution, of the sort that decides what wet etches, cleans and polishes dissolve and keep in solution. A complex here has one central atom, and is given in its lowest form found, with whatever number of bound waters that has. Ions and ligands are crossed to fill series, so many of these species would really precipitate, polymerise or react further, or form too slowly to be seen, and none of that is considered.", "series": ["Reduction of M(III) with 1 × 5-aminotetrazolate, at a net charge of +2, to M(II), with no proton", "Reduction of Fe(III) with 1 × L, at a net charge of +2, to Fe(II), with no proton", "Reduction of Fe(III) with n × 5-aminotetrazolate, at a net charge of +3 − n, to Fe(II), with no proton", "Reduction of Fe(III) with 1 × 5-aminotetrazolate, at a net charge of q, to Fe(II), with no proton"], "method": {"solvent": "There are two models of the water, both inside a continuum. The fuller one gives each solute 12 explicit outer waters, beyond any that are bound to its centre. The other has no outer waters. The continuum has no hydrogen bonds, and hydrates small or highly charged ions too weakly, so without outer waters a reaction that neutralises charge is often too favourable by many powers of ten.", "structures": "The learned potential OrbMol-v2, with a cheap continuum and corrections from DFT, searched the number of bound waters, the donors, the protons' places, the shape and the conformation. The lowest forms were then relaxed in B3LYP-D4 by PySCF, in C-PCM water with SMD's radii, with def2-SVP on H to F, def2-TZVP on heavier atoms (less the main groups' f functions), and diffuse functions on N, chalcogens and halogens. They were ranked by their free energy in ωB97M-V, the main method, less 8 kJ/mol for each bound water, which is our estimate of its gain from outer waters. The lowest was given outer waters, as were any close second and any likely form with one or two more bound waters, which may last only among outer ones. The lowest of those was then taken, by that method and the potential's vibrations, or by DFT's own where those were in doubt. It's used in every method. The model with no outer waters uses the form from which that cluster was begun, which needn't be its own lowest. Except under its clusters, a species is described below as it is with no outer waters.", "outer_waters": "The learned potential searched about 250 arrangements of the outer waters on that form, and B3LYP-D4 relaxed the whole of the likeliest cluster in which the solute keeps its protons and ligands. Its vibrations are from one-sided differences of DFT's forces, less the potential's estimate of their anharmonic error. A solute X has the chemical potential of X(H₂O)₁₂, less that of (H₂O)₁₂ at a twelfth of the liquid's concentration. One minimum so stands for the liquid's many arrangements. Bound waters may come off as it relaxes, which leaves more than 12 outer ones, and those further ones are subtracted at water's own chemical potential. The solute's conformation isn't searched again among the waters, so it may keep an inner hydrogen bond that they would really open. A free ligand, or an ion with only water's ligands, usually has the mean of two or three independent searches. Any CCSD(T) value with outer waters is ωB97M-V's, plus what CCSD(T) changes in the reaction without them, in which each proton is for this counted as H₃O⁺ less H₂O. There is none if a species has another form among the waters.", "free_energies": "All methods share the terms for nuclear motion: a rigid rotor with B3LYP-D4's unscaled harmonic vibrations, from differences of its forces, with Grimme's free-rotor entropy for modes under about 100 cm⁻¹. Small imaginary wavenumbers, which waters' nearly free turns often give, count as real. The terms include the spin's multiplicity and the symmetry number, which for a complex and its clusters is that of its donors on the nearest ideal polyhedron, halved if it's chiral and its ligand isn't. A linear complex has the whole molecule's, if that is larger. Other forms, conformers and orbital degeneracy aren't counted. Solutes are at 1 mol/L, and water is the pure liquid.", "stand_ins": "So it searched again, with a closed-shell element standing in for the centre, for the forms of [Fe(CH₃N₅)(OH)(H₂O)₄]²⁺. DFT relaxed both results with the real element, and the second was taken if it was clearly lower or a new form.", "energies": "Final energies are single points by PySCF, in the def2-TZVPD basis with density fitting, in SMD's continuum of water at 25 °C, with SMD18's radii for Br and I and at least 2 Å for each metal. Elements past Kr have def2's scalar-relativistic core potentials, and there is no other relativity, no spin–orbit coupling and no counterpoise correction. The second continuum is C-PCM, with 1.2 times the van der Waals radii (1.32 Å for H, and at least 2.4 Å for metals) and no surface tensions. The values in a vacuum are on the same structures. There most ions with two or more negative charges don't bind their last electrons, which only the basis holds in. Open shells are unrestricted. Several fillings of the centre's open shell were tried where its levels lie close.", "water": "With outer waters, a water molecule's chemical potential is the step from (H₂O)₁₂ to (H₂O)₁₃, by the means of about 16 searches of each. Without them, it's that of one molecule in the continuum, at 55.34 mol/L.", "protons": "With outer waters, the proton's chemical potential is calculated, as the step from (H₂O)₁₂ to H⁺(H₂O)₁₂. Without them it isn't calculated: its hydration free energy is −1112.5 kJ/mol, which Tissandier and colleagues derived from measurements (as given by Kelly, Cramer and Truhlar, J. Phys. Chem. B 111, 408).", "electrons": "The electron is at the standard hydrogen electrode, with H₂ gas at 1 bar calculated in the same method.", "properties": "Charges, spins and Wiberg's bond orders are of ωB97M-V's orbitals in SMD, in intrinsic atomic orbitals that are built on the free atoms' Hartree–Fock orbitals. The frontier levels are that calculation's too, where the lowest empty one is often a diffuse state, and the dipole is about the centre of mass.", "tests": "Of 464 species that were searched again with twice the starts, 13 came out over 14 kJ/mol lower with outer waters, which is 2.5 powers of ten in a constant, and 13 as much higher. The largest fall was 25 kJ/mol. Of 925 searches of outer waters on ions that had several, 1 ended over 25 kJ/mol above their middle one, or the lower of two. Such a stray is left out, but wouldn't be noticed in a complex with a ligand, which nearly always has only one. In 189 reactions with no outer waters, ωB97M-V/def2-QZVPPD was 2.9 kJ/mol from the main method on average (4.2% of their free energies' mean size). In 189 reactions with no outer waters, ωB97M-V by Psi4 was 0.9 kJ/mol from the main method on average (1.3% of their free energies' mean size).", "runs": "The runs below include those on rival forms, whose warnings needn't apply to the forms that are used."}, "results": [{"model": "with 12 outer waters", "equation": "[Fe(CH₃N₅)(OH)(H₂O)₄]²⁺ + e⁻ ⇌ [Fe(CH₂N₅)(H₂O)₅]⁺", "known_error": "Against 76 potentials that were measured, or follow from measured constants, ωB97M-V's values with 12 outer waters were 0.20 V off on average (34% of their mean size), with a mean error of +0.12. The other methods' average misses were: PBE0-D3(BJ) 0.19, r²SCAN-D4 0.31, CCSD(T) 0.08 (on 12). Between like-charged cases that differ only in the ion or the ligand, the 104 changes were off by 35% of their measured mean size, and 96% of the 83 of 0.2 V or more had the right sign. Within one oxidation state, the 46 changes were off by 14% of their measured mean size, and 100% of the 35 of 0.2 V or more had the right sign. The check of ωB97M-V, whose marks were 0.3 V, 50% and 85%, was passed. For the 13 with this case's charges, the mean error was +0.08, with a standard deviation of 0.17. For the 5 with this ion, the mean error was +0.23, with a standard deviation of 0.18. Too few have this ligand to give an error for those.", "scatter": "Independent searches of one solute's outer waters scatter by about 6 kJ/mol, which here is a standard deviation of about 0.08 in the value.", "standard potential against the hydrogen electrode, in V": {"ωB97M-V": 0.87, "PBE0-D3(BJ)": 0.77, "r²SCAN-D4": 0.22}, "agreement": "The 3 methods agree in sign, and span 0.65, or 75% of ωB97M-V's value. They share the structures and the model of the water, whose errors aren't in that spread."}, {"model": "with no outer waters", "equation": "[Fe(CH₃N₅)(OH)(H₂O)₄]²⁺ + e⁻ ⇌ [Fe(CH₂N₅)(H₂O)₅]⁺", "known_error": "Against 76 potentials that were measured, or follow from measured constants, ωB97M-V's values with no outer waters were 0.47 V off on average (83% of their mean size), with a mean error of +0.43. The other methods' average misses were: PBE0-D3(BJ) 0.36, r²SCAN-D4 0.27, LC-ωPBE-D3(BJ) 0.44, CCSD(T) 0.29 (on 12). Between like-charged cases that differ only in the ion or the ligand, the 104 changes were off by 29% of their measured mean size, and 99% of the 83 of 0.2 V or more had the right sign. Within one oxidation state, the 46 changes were off by 18% of their measured mean size, and 100% of the 35 of 0.2 V or more had the right sign. The check of ωB97M-V, whose marks were 0.3 V, 50% and 85%, was missed. For the 13 with this case's charges, the mean error was +0.54, with a standard deviation of 0.17. For the 5 with this ion, the mean error was +0.36, with a standard deviation of 0.45. Too few have this ligand to give an error for those.", "standard potential against the hydrogen electrode, in V": {"ωB97M-V": 1.17, "PBE0-D3(BJ)": 0.83, "r²SCAN-D4": 0.32, "LC-ωPBE-D3(BJ)": 1.06}, "agreement": "The 4 methods agree in sign, and span 0.85, or 73% of ωB97M-V's value. They share the structures and the model of the water, whose errors aren't in that spread.", "in_another_continuum": {"ωB97M-V in C-PCM": 1.35}}], "free_energy's_parts_kJ_per_mol, with H₂ as the reductant": {"ωB97M-V energy in a vacuum": 503.7, "ωB97M-V SMD solvation": 518.5, "the protons' cited hydration": -1112.5, "B3LYP-D4 nuclear motion, with spin and symmetry": -22.6, "total with no outer waters": -112.9, "ωB97M-V change to the model with outer waters": 28.6, "total with 12 outer waters": -84.3}, "species": [{"species": "[Fe(CH₃N₅)(OH)(H₂O)₄]²⁺", "spin": "sextet", "spins_tried": ["sextet"], "ωB97M-V_⟨S²⟩": 8.757, "coordination_number": 6, "shape": "octahedral", "opposite_each_other": ["H₂O and H₂O", "H₂O and OH", "H₂O and ring N (like atom 1) of CH₃N₅"], "bonds_to_the_centre": [{"donor": "ring N (like atom 1) of CH₃N₅", "B3LYP-D4_lengths_Å": [2.098], "ωB97M-V_bond_orders": [0.28]}, {"donor": "OH", "B3LYP-D4_lengths_Å": [1.839], "ωB97M-V_bond_orders": [0.67]}, {"donor": "H₂O", "B3LYP-D4_lengths_Å": [2.099, 2.099, 2.121, 2.152], "ωB97M-V_bond_orders": [0.22, 0.22, 0.2, 0.17]}], "ωB97M-V_charges_e": {"Fe": 1.9, "CH₃N₅": 0.18, "H₂O, on average": 0.11, "OH": -0.53}, "ωB97M-V_spin_on_the_centre": 4.31, "the_ligands'_movable_protons_are_on": {"ring N (like atom 1)": 1}, "most_positive_proton": {"on": "O", "ωB97M-V_charge_e": 0.447, "B3LYP-D4_bond_length_Å": 0.972}, "ωB97M-V_levels_eV": {"highest filled": -9.831, "lowest empty": -1.613}, "ωB97M-V_dipole_D": 9.8, "ωB97M-V_SMD_solvation_energy_kJ_per_mol": -879.9, "B3LYP-D4_zero_point_energy_kJ_per_mol": 465.1, "symmetry_number": 1, "searched": {"relaxations by the learned potential": 880, "constitutions ranked by DFT": 113, "forms that DFT began to relax": 19}, "B3LYP-D4_harmonic_wavenumbers_cm⁻¹": "30 54 69 91 119 123 130 138 149 153 170 174 186 188 198 204 228 265 292 303 314 327 348 358 414 421 442 453 508 530 572 592 613 631 646 654 679 694 758 768 1043 1067 1074 1129 1185 1352 1470 1488 1539 1562 1566 1572 1582 1704 3422 3571 3616 3643 3728 3731 3733 3781 3786 3804 3810 3812", "B3LYP-D4_atoms_Å": "Fe 0.000 0.000 0.000; N 2.899 2.037 -0.059; C 3.043 0.752 0.229; N 2.068 -0.177 0.305; N 2.660 -1.357 0.614; N 3.917 -1.212 0.732; N 4.189 0.090 0.500; H 1.946 2.390 -0.188; H 3.697 2.665 -0.050; O 0.193 -0.382 -2.055; O -0.392 0.015 2.062; O -2.086 -0.240 -0.299; O 0.059 1.831 -0.154; O 0.041 -2.144 0.175; H 5.145 0.449 0.541; H -0.136 0.305 -2.659; H -0.148 -1.230 -2.387; H -0.791 -0.780 2.454; H -0.891 0.776 2.404; H -2.350 -0.895 -0.969; H -2.608 -0.443 0.496; H -0.610 2.326 -0.655; H 0.924 -2.449 0.467; H -0.605 -2.546 0.779", "its_clusters_with_outer_waters": [{"hydrogen_bonds_given_to_the_outer_waters": 9, "hydrogen_bonds_taken_from_them": 3, "ωB97M-V_charge_on_them_e": 0.58, "B3LYP-D4_bonds_to_the_centre_Å": {"ring N (like atom 1) of CH₃N₅": [2.145], "OH": [1.884], "H₂O": [2.057, 2.081, 2.098, 2.112]}, "ωB97M-V_chemical_potential_less_that_with_no_outer_waters_kJ_per_mol": -44.0}], "the_first_cluster's_B3LYP-D4_atoms_Å": "Fe 0.000 0.000 0.000; N 2.591 2.479 -0.019; C 2.924 1.218 -0.342; N 2.092 0.170 -0.441; N 2.835 -0.883 -0.847; N 4.055 -0.540 -1.001; N 4.143 0.769 -0.694; H 1.656 2.576 0.396; H 3.328 3.094 0.319; O -0.454 0.372 -2.014; O 0.471 -0.573 1.945; O -1.986 -0.443 0.302; O -0.136 1.814 0.493; O 0.316 -1.976 -0.677; H 5.058 1.289 -0.743; H -0.794 1.299 -2.130; H -1.124 -0.266 -2.406; H 0.097 -1.437 2.297; H 0.209 0.126 2.587; H -2.379 -1.305 -0.001; H -2.376 -0.201 1.184; H -0.527 2.405 -0.183; H 1.265 -2.144 -0.832; H -0.069 -2.775 -0.220; O -2.216 -1.350 -2.983; H -1.828 -1.936 -3.651; H -2.476 -1.940 -2.238; O -2.920 -2.121 3.963; H -2.936 -2.014 4.926; H -2.975 -1.205 3.598; O 6.530 2.083 -0.840; H 6.489 2.922 -1.327; H 6.894 2.319 0.028; O -0.519 -2.823 2.917; H 0.068 -3.236 3.596; H -1.379 -2.614 3.368; O -0.598 1.682 3.113; H -0.303 2.383 3.713; H -0.439 1.999 2.186; O -0.916 3.004 -1.964; H -1.589 3.539 -2.410; H -0.037 3.285 -2.328; O -2.904 -2.753 -0.688; H -3.801 -3.057 -0.486; H -2.283 -3.385 -0.251; O 1.710 0.813 -3.760; H 1.011 0.508 -3.141; H 2.498 0.298 -3.529; O -2.902 0.315 2.713; H -2.154 0.902 2.992; H -3.696 0.871 2.711; O 1.650 3.406 -2.783; H 1.762 2.511 -3.185; H 2.063 3.318 -1.904; O -0.862 -4.008 0.564; H -0.747 -3.702 1.506; H -0.502 -4.906 0.508; O 1.187 -4.001 4.716; H 1.782 -3.368 5.149; H 0.738 -4.452 5.450"}, {"species": "[Fe(CH₂N₅)(H₂O)₅]⁺", "spin": "quintet", "spins_tried": ["quintet"], "ωB97M-V_⟨S²⟩": 6.006, "coordination_number": 6, "shape": "octahedral", "opposite_each_other": ["H₂O and H₂O", "H₂O and H₂O", "H₂O and ring N (like atom 2) of CH₂N₅"], "bonds_to_the_centre": [{"donor": "ring N (like atom 2) of CH₂N₅", "B3LYP-D4_lengths_Å": [2.1], "ωB97M-V_bond_orders": [0.23]}, {"donor": "H₂O", "B3LYP-D4_lengths_Å": [2.149, 2.161, 2.173, 2.2, 2.202], "ωB97M-V_bond_orders": [0.16, 0.16, 0.15, 0.14, 0.14]}], "ωB97M-V_charges_e": {"Fe": 1.42, "CH₂N₅": -0.79, "H₂O, on average": 0.07}, "ωB97M-V_spin_on_the_centre": 3.79, "most_positive_proton": {"on": "O", "ωB97M-V_charge_e": 0.436, "B3LYP-D4_bond_length_Å": 0.971}, "ωB97M-V_levels_eV": {"highest filled": -8.708, "lowest empty": 0.477}, "ωB97M-V_dipole_D": 14.14, "ωB97M-V_SMD_solvation_energy_kJ_per_mol": -361.4, "B3LYP-D4_zero_point_energy_kJ_per_mol": 459.9, "symmetry_number": 4, "searched": {"relaxations by the learned potential": 660, "constitutions ranked by DFT": 92, "forms that DFT began to relax": 12}, "other_forms": [{"form": "[Fe(CH₂N₅)(H₂O)₅]⁺", "spin": "quintet", "shape": "octahedral", "donors": {"ring N (like atom 1) of CH₂N₅": 1, "H₂O": 5}, "free_energy_above_it_with_no_outer_waters_kJ_per_mol": {"ωB97M-V": 2.5, "PBE0-D3(BJ)": 3.2, "r²SCAN-D4": 6.0, "LC-ωPBE-D3(BJ)": 2.9}}, {"form": "[Fe(CH₂N₅)(H₂O)₄]⁺", "spin": "quintet", "shape": "trigonal bipyramidal", "donors": {"ring N (like atom 2) of CH₂N₅": 1, "H₂O": 4}, "free_energy_above_it_with_no_outer_waters_kJ_per_mol": {"ωB97M-V": 11.5, "PBE0-D3(BJ)": 7.0, "r²SCAN-D4": 11.2, "LC-ωPBE-D3(BJ)": 5.5}}], "B3LYP-D4_harmonic_wavenumbers_cm⁻¹": "73i 31 53 57 78 88 93 109 121 125 127 128 139 163 190 204 228 253 275 291 294 306 313 317 337 352 381 387 434 445 458 539 547 550 552 643 715 727 763 781 1055 1099 1107 1190 1248 1297 1465 1541 1571 1575 1579 1580 1586 1616 3534 3550 3632 3653 3745 3749 3754 3805 3806 3820 3824 3829", "B3LYP-D4_atoms_Å": "Fe 0.000 0.000 0.000; N -3.024 3.744 -2.503; C -2.419 3.033 -1.496; N -1.650 1.952 -1.681; N -1.232 1.642 -0.442; N -1.713 2.480 0.436; N -2.471 3.378 -0.191; H -3.197 3.221 -3.358; H -3.818 4.308 -2.213; O -0.174 0.624 2.102; O -0.080 -0.361 -2.170; O 1.790 1.205 -0.263; O -1.653 -1.370 0.244; O 1.313 -1.648 0.419; H 0.639 0.846 2.582; H -0.698 1.449 2.065; H -0.603 0.409 -2.486; H 0.751 -0.345 -2.670; H 2.582 0.876 0.192; H 1.713 2.139 -0.009; H -2.532 -0.965 0.160; H -1.678 -1.869 1.077; H 1.325 -2.015 1.318; H 1.281 -2.415 -0.176", "forms_compared_with_outer_waters": {"about": "Each is from its own search, and as DFT left it. Their free energies are by ωB97M-V and the learned potential's vibrations, and are unsure by about 10 kJ/mol. ", "forms": [{"form": "[Fe(CH₂N₅)(H₂O)₅]⁺", "spin": "quintet", "shape": "octahedral", "donors": {"ring N (like atom 2) of CH₂N₅": 1, "H₂O": 5}, "free_energy_kJ_per_mol": 0}, {"form": "[Fe(CH₂N₅)(H₂O)₅]⁺", "spin": "quintet", "shape": "octahedral", "donors": {"ring N (like atom 1) of CH₂N₅": 1, "H₂O": 5}, "free_energy_kJ_per_mol": 2}]}, "its_clusters_with_outer_waters": [{"hydrogen_bonds_given_to_the_outer_waters": 10, "hydrogen_bonds_taken_from_them": 5, "ωB97M-V_charge_on_them_e": 0.31, "B3LYP-D4_bonds_to_the_centre_Å": {"ring N (like atom 2) of CH₂N₅": [2.184], "H₂O": [2.135, 2.136, 2.158, 2.207, 2.224]}, "ωB97M-V_chemical_potential_less_that_with_no_outer_waters_kJ_per_mol": -22.5}], "the_first_cluster's_B3LYP-D4_atoms_Å": "Fe 0.000 0.000 0.000; N -2.986 4.607 -0.926; C -2.209 3.664 -0.330; N -1.814 2.514 -0.904; N -1.020 1.931 0.018; N -0.947 2.673 1.079; N -1.677 3.776 0.905; H -3.531 4.301 -1.727; H -3.445 5.290 -0.315; O 0.288 0.438 2.161; O -0.256 -0.428 -2.100; O 1.843 1.009 -0.383; O -1.876 -0.946 0.376; O 1.048 -1.918 0.306; H 1.231 0.397 2.479; H 0.004 1.376 2.209; H -0.418 0.348 -2.681; H 0.453 -0.965 -2.529; H 2.634 0.450 -0.226; H 1.936 1.418 -1.284; H -2.561 -0.586 -0.242; H -1.888 -1.928 0.269; H 0.741 -2.388 1.123; H 0.936 -2.588 -0.406; O 0.424 -3.980 -1.498; H -0.422 -4.000 -0.988; H 0.882 -4.806 -1.277; O -1.686 -3.688 0.221; H -2.468 -4.249 0.333; H -1.187 -3.731 1.074; O -1.136 -1.262 3.770; H -0.847 -1.144 4.687; H -0.652 -0.572 3.253; O 1.596 -2.107 -3.174; H 2.481 -1.943 -2.814; H 1.242 -2.855 -2.643; O 2.840 0.148 2.973; H 3.298 0.985 3.141; H 3.256 -0.216 2.156; O 1.963 2.228 -2.792; H 2.480 1.743 -3.454; H 1.031 2.184 -3.112; O -3.594 0.318 -1.339; H -3.047 1.136 -1.366; H -3.537 -0.050 -2.234; O -4.150 6.643 0.968; H -3.493 6.397 1.663; H -5.006 6.357 1.322; O -0.064 -3.297 2.371; H 0.425 -3.933 2.912; H -0.454 -2.629 2.997; O -2.141 5.824 2.672; H -1.929 5.038 2.091; H -2.448 5.448 3.510; O -0.715 1.966 -3.364; H -1.240 2.258 -2.573; H -1.253 2.153 -4.148; O 3.562 -0.921 0.546; H 4.318 -1.449 0.251; H 2.756 -1.483 0.438"}], "run_times": ["a search by a learned potential (OrbMol-v2, with a cheap continuum), with single points by B3LYP-D4 in C-PCM water in PySCF, 2 runs (24 to 27 atoms): 631 to 1,594 s each on 16 vCPUs (AMD EPYC).", "relaxation of the likeliest forms by B3LYP-D4 in C-PCM water, in PySCF, 4 runs (24 to 27 atoms): 462 to 3,096 s each on 16 vCPUs (AMD EPYC, Intel Xeon).", "a search by a learned potential (OrbMol-v2, with a cheap continuum), with single points and forces by B3LYP-D4 in C-PCM water in PySCF, 4 runs (24 to 27 atoms): 1,159 to 1,944 s each on 16 vCPUs (AMD EPYC, Intel Xeon).", "a search by a learned potential (OrbMol-v2, with a cheap continuum and a closed-shell stand-in for the centre), with single points and forces by B3LYP-D4 in C-PCM water in PySCF (24 atoms): 885 s on 16 vCPUs (Intel Xeon).", "a search by a learned potential (OrbMol-v2, with a cheap continuum), with single points by B3LYP-D4 in C-PCM water in PySCF (3 atoms): 18 s on 8 vCPUs (AMD EPYC).", "relaxation of the likeliest forms by B3LYP-D4 in C-PCM water, in PySCF (3 atoms): 17 s on 4 vCPUs (AMD EPYC).", "vibrations by B3LYP-D4 in C-PCM water, in PySCF, 2 runs (2 to 3 atoms): 5 to 7 s each on 4 vCPUs (AMD EPYC).", "def2-TZVPD single points in PySCF, in four functionals in SMD water, and in ωB97M-V also in C-PCM and a vacuum, 12 runs (2 to 24 atoms): 5 to 3,895 s each on 4 vCPUs (AMD EPYC, Intel Xeon).", "vibrations by B3LYP-D4 in C-PCM water, in PySCF, 4 runs (21 to 24 atoms): 685 to 1,222 s each on 16 vCPUs (AMD EPYC).", "a search of outer waters by a learned potential (OrbMol-v2, with a cheap continuum), 3 runs (60 atoms): 720 to 1,404 s each on 32 vCPUs (AMD EPYC, Intel Xeon).", "relaxation with outer waters by B3LYP-D4 in C-PCM water, in PySCF, 3 runs (60 atoms): 1,047 to 2,601 s each on 32 vCPUs (AMD EPYC, Intel Xeon).", "vibrations with outer waters by B3LYP-D4 in C-PCM water, in PySCF, 10 runs (60 atoms): 1,717 to 2,409 s each on 32 vCPUs (AMD EPYC, Intel Xeon).", "def2-TZVPD single points in PySCF, in three functionals in SMD water, 3 runs (60 atoms): 1,581 to 2,046 s each on 32 vCPUs (AMD EPYC, Intel Xeon).", "relaxation of the likeliest forms by B3LYP-D4 in C-PCM water, in PySCF, 2 runs (21 atoms): 256 to 630 s each on 8 vCPUs (AMD EPYC, Intel Xeon).", "relaxation by B3LYP-D4 in C-PCM water, in PySCF (2 atoms): 17 s on 4 vCPUs (AMD EPYC)."]}